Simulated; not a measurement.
{"formula": "Na(H3PO4)(HSO4)", "space_group": "P2_1", "property": "dielectric response", "method": {"name": "r²SCAN perturbation theory for the field, and r²SCAN+rVV10 finite displacements for the vibrations, at 0 K", "program": "dft"}, "notes": ["Any group that turns in the real crystal, and would add to the static permittivity, is held here in one orientation.", "The indices and the reflectance, at normal incidence, hold well below the gap and above the vibrations, and the polarisability is by Clausius and Mossotti's relation. A single permittivity is a mean over directions, and the single index and the reflectance follow from the mean electronic permittivity. The principal indices are listed lowest first, and the birefringence is their spread.", "Tensors have x along a and y in the plane of a and b, and a Born tensor is that of the atom at its site's listed position, with a row for each direction of the field. An element's sites are numbered in the structure's order.", "The listed frequencies are harmonic, at Γ and transverse, with each degenerate set given once. Stability away from Γ wasn't calculated.", "The static permittivity is for a cell that keeps its shape, so it leaves out any part from a piezoelectric strain.", "The remaining notes are on the crystal's structure and ground state.", "The gap in r²SCAN+rVV10 is typically 20 to 30% too narrow, by our tests."], "caution": "Some of these results are doubtful; see the notes after them.", "values": {"static_permittivity": 5.03, "electronic_permittivity": 2.28, "ionic_permittivity": 2.75, "refractive_index": 1.51, "principal_refractive_indices": [1.48, 1.525, 1.528], "birefringence": 0.048, "reflectance_below_the_gap": 0.041, "electronic_polarisability_Å3_per_formula_unit": 11.0, "static_permittivity_tensor": [[4.99, 0, -0.28], [0, 5.17, 0], [-0.28, 0, 4.93]], "electronic_permittivity_tensor": [[2.3, 0, -0.06], [0, 2.33, 0], [-0.06, 0, 2.22]], "born_charges_e": [{"site": "Na", "mean": 1.15, "tensor": [[1.25, -0.01, 0.02], [0.04, 1.06, 0.03], [-0.02, -0.11, 1.15]]}, {"site": "H1", "mean": 0.85, "tensor": [[0.58, -0.47, -0.29], [-0.4, 1.21, 0.56], [-0.25, 0.62, 0.75]]}, {"site": "H2", "mean": 0.82, "tensor": [[1.24, -0.65, 0], [-0.78, 0.89, 0.05], [0.31, -0.16, 0.32]]}, {"site": "H3", "mean": 0.82, "tensor": [[0.84, -0.52, -0.48], [-0.52, 0.89, 0.51], [-0.41, 0.4, 0.74]]}, {"site": "H4", "mean": 0.78, "tensor": [[1.15, 0.36, -0.32], [0.72, 0.56, -0.29], [-0.48, -0.14, 0.62]]}, {"site": "P", "mean": 3.33, "tensor": [[3.22, 0.13, 0.22], [0.18, 3.65, -0.27], [-0.1, 0.16, 3.12]]}, {"site": "S", "mean": 3.32, "tensor": [[3.06, -0.3, -0.05], [-0.14, 3.6, -0.23], [0.06, -0.15, 3.31]]}, {"site": "O1", "mean": -1.41, "tensor": [[-1.46, 0.59, -0.39], [0.64, -1.43, 0.33], [-0.43, 0.44, -1.35]]}, {"site": "O2", "mean": -1.36, "tensor": [[-1.26, 0.3, 0.57], [0.32, -1.31, -0.4], [0.59, -0.28, -1.51]]}, {"site": "O3", "mean": -1.62, "tensor": [[-1.41, -0.16, 0.28], [-0.33, -2.24, 0.18], [0.34, -0.05, -1.21]]}, {"site": "O4", "mean": -1.25, "tensor": [[-1.44, 0.06, 0.53], [0.05, -0.96, 0.02], [0.58, 0.01, -1.35]]}, {"site": "O5", "mean": -1.25, "tensor": [[-1.76, -0.06, -0.35], [-0.03, -0.98, 0], [-0.43, 0.01, -1.02]]}, {"site": "O6", "mean": -1.34, "tensor": [[-1.64, 0.67, 0], [0.65, -1.39, -0.07], [0.09, -0.16, -0.97]]}, {"site": "O7", "mean": -1.27, "tensor": [[-1.05, 0.21, 0.2], [0.26, -1.7, -0.6], [0.2, -0.47, -1.08]]}, {"site": "O8", "mean": -1.56, "tensor": [[-1.31, 0.24, 0.05], [0.25, -1.84, 0.85], [-0.06, 0.78, -1.51]]}], "infrared_active_frequencies_cm-1": [64, 71, 81, 83, 86, 104, 106, 108, 109, 119, 124, 133, 140, 144, 152, 159, 173, 179, 183, 205, 212, 213, 218, 224, 238, 238, 253, 360, 366, 384, 387, 400, 409, 448, 452, 480, 487, 488, 509, 516, 530, 570, 571, 589, 592, 594, 603, 698, 699, 741, 750, 777, 781, 811, 822, 881, 885, 897, 905, 1012, 1017, 1018, 1029, 1037, 1060, 1086, 1144, 1178, 1179, 1181, 1189, 1202, 1205, 1243, 1246, 1275, 1283, 1375, 1378, 2833, 2871, 2929, 2931, 2983, 3004, 3126, 3150], "permittivity_that_each_adds": [0.02, 0.01, 0.01, 0.11, 0.1, 0.01, 0.03, 0.02, 0.11, 0.02, 0.2, 0.06, 0.0, 0.01, 0.13, 0.09, 0.01, 0.18, 0.02, 0.01, 0.07, 0.0, 0.02, 0.14, 0.11, 0.04, 0.05, 0.02, 0.02, 0.0, 0.03, 0.01, 0.01, 0.03, 0.03, 0.0, 0.01, 0.1, 0.0, 0.05, 0.01, 0.02, 0.02, 0.0, 0.03, 0.0, 0.0, 0.05, 0.0, 0.02, 0.02, 0.0, 0.03, 0.05, 0.0, 0.04, 0.0, 0.0, 0.0, 0.03, 0.06, 0.04, 0.02, 0.08, 0.02, 0.01, 0.01, 0.04, 0.0, 0.01, 0.01, 0.0, 0.0, 0.0, 0.02, 0.02, 0.0, 0.0, 0.01, 0.01, 0.03, 0.05, 0.01, 0.03, 0.0, 0.01, 0.01], "other_optical_frequencies_cm-1": [], "highest_polar_longitudinal_frequency_cm-1": 3177}, "structure": {"cell": {"a": 5.416, "b": 6.71, "c": 8.483, "beta": 96.43}, "sites": [["Na", "2a", 0.0133, 0, 0.4461], ["H", "2a", 0.0884, 0.6398, 0.927], ["H", "2a", 0.1552, 0.5504, 0.2476], ["H", "2a", 0.4325, 0.0427, 0.868], ["H", "2a", 0.4556, 0.516, 0.7761], ["P", "2a", 0.1235, 0.251, 0.8803], ["S", "2a", 0.4588, 0.2676, 0.3613], ["O", "2a", 0.0105, 0.6374, 0.2664], ["O", "2a", 0.0466, 0.7643, 0.9853], ["O", "2a", 0.1799, 0.4596, 0.8286], ["O", "2a", 0.2862, 0.2766, 0.4802], ["O", "2a", 0.2798, 0.7684, 0.5791], ["O", "2a", 0.3622, 0.1361, 0.9429], ["O", "2a", 0.3999, 0.0609, 0.2801], ["O", "2a", 0.3999, 0.4234, 0.2396]], "relaxed_in": "r²SCAN+rVV10", "starting_structure": "a calculated one from the Materials Project"}, "ground_state": {"method": "r²SCAN+rVV10", "program": "dft", "energy_above_hull_meV_per_atom": 0, "magnetic_order": "none"}, "notes_on_the_results": {"notes": ["Light that passes straight through the layers has indices of 1.516 and 1.525, which differ by 0.009.", "For a field straight across the layers the static permittivity is 4.93. Of the 2.75 that the ions add to the mean permittivity, 0.20 comes from the vibration at 124 cm⁻¹ (kinetic energy 77% O). The lowest vibration that adds 0.1 or more is at 83 cm⁻¹ (77% O), and adds 0.11. The polar vibrations' mean frequency, weighted by what each adds and taken over inverse squares, is 175 cm⁻¹. That leaves out those under 83 cm⁻¹, which together add only 0.05.", "The lowest optical vibration's kinetic energy is 82% O, and the highest one's 93% H.", "A proton lies in a short hydrogen bond, which harmonic vibrations describe poorly."], "on_the_method": {"known_error": "In our tests against measurements, in r²SCAN, electronic permittivities of main-group and closed-shell compounds were typically 4% too high (65 crystals), and static ones under 20 were 4% off (85, mostly measured at room temperature), but no tested crystal was molecular or hydrogen-bonded."}}, "run_times": {"this_property": ["r²SCAN+rVV10 finite-difference Γ-point phonons with their ground state (30 atoms, 36 k-points): 6.4 min on 16 vCPUs (AMD EPYC).", "r²SCAN DFPT permittivity and Born charges with their ground state (30 atoms, 36 k-points, further k-points of its own for the field's response): 15 s on 16 vCPUs (AMD EPYC).", "Together these used 1.8 vCPU-hours."]}}